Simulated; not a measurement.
{"material": "amorphous SiO₂/largely crystalline HfO₂ with an oxide layer of 75% Dy and 25% Sm", "family": "dipole layers between amorphous silica and largely crystalline hafnia", "design": {"dopant": "Dy", "codopant": "Sm", "share": 25}, "added_cations_1e14_per_cm2": {"Dy": 5.44, "Sm": 1.81}, "method": "Learned potentials made this structure. NEP89 quenched the two films, and PET-MAD relaxed them, and then, with every mass set to 25 u, melted the middle of the stack at 5000 K, held it at 3200 K for 4.5 ps, cooled it to 1400 K in 9 ps and then to 100 K, and relaxed it. r²SCAN in our DFT code at 500 eV (PAW, Γ point, dipole correction) then relaxed it for up to 12 steps, towards 0.12 eV/Å. Atoms tagged 0 stayed where the potentials put them, and those tagged 2 moved as one body. The undoped stacks' and crystalline oxides' values were calculated beforehand in our DFT code, with the same PAW files. A threshold shift is the vacuum step of a blank, which is the same stack with a layer of HfO₂, less this stack's. The learned potential is poor for open 4f shells, so it melted Y in place of Dy, and only the DFT relaxation tells the two apart. There Dy is trivalent, with its 4f electrons held in the core, so their levels are left out of the gap. The learned potential is poor for open 4f shells, so it melted Y in place of Sm, and only the DFT relaxation tells the two apart. There Sm is trivalent, with its 4f electrons held in the core, so their levels are left out of the gap.", "check_against_measurements": "This method missed its check: for six elements, differences between mean shifts were 0.32 V off, where 0.25 was allowed and predicting no change gives 0.44. That supports a large change's direction, and not its size. The other quantities are unchecked. Measured with Dy alone, in other stacks: about −0.25 V from a 1 nm cap, of which an unknown share reached the interface (Van Elshocht et al., Journal of Vacuum Science and Technology B 27, 209, 2009). No measured shift was compared for Sm.", "limits": "There is no silicon channel, gate metal or fixed charge, and the layer was put at the interface by hand. The potentials have no explicit long-range electrostatics. PET-MAD's energies favour large dipoles more than r²SCAN's do, so it probably exaggerates differences between layers. The slab's free faces can set its gap. The melt's height is fixed by an assumed volume for each oxide, which the added thickness mostly repeats.", "note": "This is one small glass. Its step scatters from glass to glass by 0.6 to 1.2 V, depending on the layer, so only the mean of many is a prediction. A state's shares are as our DFT code divides it among the atoms, and another division would give other shares.", "caution": "Some of these results are doubtful; see the notes after them.", "zero_of_the_shifts": "The blank only adds HfO₂ to HfO₂, which should shift nothing, yet its vacuum step lies 0.26 ± 0.05 V from that of the stack with no layer, for an unknown cause. So the zero of these shifts is unsure by about that much, and those from the blank were mostly more negative than the measured ones.", "threshold_shift_of_all_cells_V": {"mean": -0.396, "standard_error": 0.062, "cells": 128, "mean_from_the_stack_with_no_layer": -0.131}, "r2SCAN": {"vacuum_step_hafnia_less_silica_eV": -1.825, "slab_gap_eV": 3.73, "highest_filled_state_shares": {"Si": 0.04, "O": 0.95, "Hf": 0.0, "Dy": 0.01, "Sm": 0.0}, "lowest_empty_state_shares": {"Si": 0.01, "O": 0.5, "Hf": 0.19, "Dy": 0.29, "Sm": 0.01}, "threshold_shift_V": 0.298, "largest_force_left_eV_per_angstrom": 0.062, "dopants": {"Dy": {"effective_coordination_number": 4.95, "oxygen_bond_angstrom": 2.246, "share_of_its_oxygens_on_Si": 0.59, "share_of_its_oxygens_on_Hf": 0.45}, "Sm": {"effective_coordination_number": 5.58, "oxygen_bond_angstrom": 2.305, "share_of_its_oxygens_on_Si": 0.27, "share_of_its_oxygens_on_Hf": 0.64}}, "Si_O_Si_bridges": 40, "oxygens_on_one_Si": 16, "O_O_bonds": 0}, "structure_from_the_learned_potentials": {"cell_angstrom": [10.5, 10.5, 29.0], "elements": "Si Si O O Si O Si O Si Si O O O O O O Si O O Si O O Si O O O O O Si O O O O Si O O Si Si O O Si O Si Si O O Si Si O O O O O O Si O O O O O O O Si O O Si O Si Si O O Si O O O Hf Hf O Hf Hf O Hf Hf O O O O O O Hf O O O O O O O O O Hf Hf O O O Hf Hf O O O Hf O O O O Hf O Hf O O Hf Hf O Hf Hf Hf Hf O O O O O Hf O Hf O O O O O Hf O O O Hf O O Dy O Dy Dy O Sm O O Sm Dy O O O Dy O Dy O O", "tags": "10101111000111100010000110110000000110011110001110101001110001100001000111221222111212212211122122212112111212222121112212112121112222112121112211111111111111111111", "positions_angstrom": [[1.099, 5.38, 12.293], [3.743, 7.962, 6.16], [9.838, 8.4, 13.55], [6.683, 7.696, 8.055], [8.911, 8.539, 12.26], [1.239, 7.803, 9.511], [3.221, 9.786, 15.374], [2.733, 5.644, 9.209], [7.82, 4.75, 7.212], [2.595, 2.684, 7.489], [5.491, 1.182, 6.326], [3.4, 10.014, 12.276], [3.968, 4.787, 13.059], [5.669, 0.711, 12.737], [6.336, 10.091, 10.432], [7.615, 5.301, 8.731], [2.109, 6.927, 8.469], [10.08, 1.79, 8.325], [6.136, 6.556, 10.539], [6.416, 6.373, 8.939], [4.412, 10.348, 8.288], [3.906, 3.559, 7.808], [4.159, 0.345, 6.752], [7.72, 1.771, 11.555], [4.684, 9.246, 14.838], [9.396, 4.462, 7.049], [3.546, 2.355, 12.486], [4.31, 1.168, 10.475], [6.806, 7.455, 6.443], [1.114, 6.364, 7.337], [6.284, 1.548, 8.822], [2.072, 2.208, 8.925], [2.573, 7.153, 5.307], [4.028, 4.717, 8.929], [5.128, 5.672, 8.276], [10.125, 5.284, 11.76], [10.465, 8.834, 9.414], [6.64, 1.864, 7.257], [7.368, 5.939, 6.187], [2.019, 4.317, 11.497], [3.378, 2.223, 16.009], [1.783, 6.858, 12.567], [6.986, 0.397, 11.708], [9.496, 8.738, 6.515], [3.752, 9.564, 5.859], [1.523, 3.654, 6.816], [4.121, 0.896, 12.05], [0.655, 1.484, 9.502], [4.37, 4.074, 10.412], [0.493, 5.216, 5.12], [7.012, 4.822, 12.555], [6.892, 3.44, 6.98], [3.552, 1.788, 17.546], [9.544, 8.254, 8.076], [1.056, 6.641, 5.745], [9.582, 8.799, 10.79], [0.667, 10.311, 9.384], [0.138, 2.097, 10.877], [3.296, 7.754, 7.724], [2.926, 1.389, 6.598], [8.011, 1.134, 6.859], [3.359, 0.89, 15.092], [3.531, 3.846, 11.792], [10.473, 7.84, 5.562], [5.292, 7.533, 5.827], [9.605, 1.288, 6.831], [10.063, 10.273, 6.45], [5.319, 0.461, 9.468], [0.107, 3.94, 6.112], [7.954, 8.522, 5.972], [10.096, 2.412, 5.723], [6.686, 6.356, 12.107], [2.166, 8.982, 14.455], [5.91, 9.2, 20.154], [1.941, 3.978, 22.064], [8.661, 0.477, 23.445], [1.926, 2.391, 18.694], [4.66, 7.483, 21.87], [3.414, 0.479, 23.455], [6.075, 2.229, 22.345], [3.405, 9.458, 19.747], [1.826, 9.109, 18.576], [2.991, 4.781, 14.799], [9.912, 3.981, 21.859], [0.964, 0.541, 18.38], [9.911, 0.48, 21.863], [4.71, 2.233, 23.821], [5.694, 7.41, 17.998], [4.66, 0.483, 21.867], [0.828, 5.729, 22.345], [5.886, 2.205, 20.186], [3.562, 6.591, 15.152], [3.356, 2.116, 20.054], [9.909, 7.48, 21.86], [1.94, 7.481, 22.065], [8.583, 9.238, 19.906], [9.958, 2.232, 23.819], [7.518, 9.23, 23.869], [7.518, 5.725, 23.874], [7.268, 9.244, 18.233], [6.075, 9.229, 22.347], [0.529, 5.725, 20.098], [0.52, 3.833, 18.166], [2.268, 2.23, 23.88], [9.57, 7.459, 19.729], [9.754, 0.463, 19.661], [8.577, 0.295, 17.946], [2.269, 9.23, 23.88], [8.615, 2.211, 19.703], [3.413, 7.48, 23.457], [7.19, 0.479, 22.054], [4.66, 3.987, 21.87], [1.94, 0.48, 22.067], [2.921, 7.169, 18.794], [0.827, 2.229, 22.349], [0.584, 2.289, 20.255], [4.658, 3.851, 19.759], [5.52, 5.76, 20.152], [9.959, 9.226, 23.82], [8.664, 7.476, 23.446], [9.613, 3.926, 19.698], [7.517, 2.227, 23.868], [4.686, 0.534, 19.736], [4.643, 7.61, 19.717], [0.826, 9.229, 22.348], [7.185, 5.608, 18.113], [7.19, 3.979, 22.055], [1.086, 5.759, 16.324], [5.909, 3.994, 18.224], [4.387, 3.379, 15.428], [7.187, 7.477, 22.061], [3.413, 3.979, 23.456], [9.959, 5.727, 23.816], [8.663, 3.977, 23.444], [0.447, 7.619, 18.196], [2.979, 4.356, 18.741], [4.71, 5.73, 23.831], [0.573, 9.211, 20.235], [2.267, 5.73, 23.876], [1.553, 5.783, 18.31], [8.261, 7.402, 18.143], [8.438, 5.589, 19.849], [4.712, 9.232, 23.826], [6.073, 5.727, 22.352], [6.89, 1.911, 15.689], [2.863, 9.428, 16.889], [5.632, 7.357, 15.71], [6.842, 5.58, 16.036], [3.648, 8.019, 12.963], [9.142, 3.361, 11.951], [1.103, 4.914, 13.934], [7.184, 2.122, 17.937], [8.565, 4.109, 17.635], [5.674, 7.119, 13.164], [6.626, 0.025, 14.791], [6.805, 3.886, 14.626], [1.95, 3.059, 15.886], [8.957, 3.514, 14.274], [7.842, 9.823, 12.638], [10.333, 3.947, 15.901], [7.068, 9.004, 16.179], [0.821, 7.352, 14.582], [5.868, 0.303, 18.138], [8.042, 7.215, 12.125]]}, "structure_after_r2SCAN": {"cell_angstrom": [10.5, 10.5, 29.0], "elements": "Si Si O O Si O Si O Si Si O O O O O O Si O O Si O O Si O O O O O Si O O O O Si O O Si Si O O Si O Si Si O O Si Si O O O O O O Si O O O O O O O Si O O Si O Si Si O O Si O O O Hf Hf O Hf Hf O Hf Hf O O O O O O Hf O O O O O O O O O Hf Hf O O O Hf Hf O O O Hf O O O O Hf O Hf O O Hf Hf O Hf Hf Hf Hf O O O O O Hf O Hf O O O O O Hf O O O Hf O O Dy O Dy Dy O Sm O O Sm Dy O O O Dy O Dy O O", "tags": "10101111000111100010000110110000000110011110001110101001110001100001000111221222111212212211122122212112111212222121112212112121112222112121112211111111111111111111", "positions_angstrom": [[1.152, 5.208, 12.125], [3.743, 7.962, 6.16], [9.887, 8.317, 13.465], [6.683, 7.696, 8.055], [8.966, 8.445, 12.172], [1.254, 7.8, 9.51], [3.37, 9.571, 15.113], [2.752, 5.664, 9.236], [7.82, 4.75, 7.212], [2.595, 2.684, 7.489], [5.491, 1.182, 6.326], [3.53, 9.837, 12.147], [3.993, 4.699, 12.92], [5.731, 0.636, 12.634], [6.347, 10.001, 10.335], [7.615, 5.301, 8.731], [2.109, 6.927, 8.469], [10.08, 1.79, 8.325], [6.114, 6.56, 10.526], [6.416, 6.373, 8.939], [4.412, 10.348, 8.288], [3.906, 3.559, 7.808], [4.159, 0.345, 6.752], [7.78, 1.646, 11.42], [4.803, 8.99, 14.586], [9.396, 4.462, 7.049], [3.572, 2.238, 12.453], [4.337, 1.138, 10.449], [6.806, 7.455, 6.443], [1.114, 6.364, 7.337], [6.284, 1.548, 8.822], [2.072, 2.208, 8.925], [2.573, 7.153, 5.307], [4.028, 4.717, 8.929], [5.128, 5.672, 8.276], [10.188, 5.195, 11.571], [10.492, 8.829, 9.372], [6.64, 1.864, 7.257], [7.368, 5.939, 6.187], [2.062, 4.136, 11.338], [3.547, 1.998, 15.736], [1.839, 6.682, 12.44], [7.024, 0.295, 11.596], [9.496, 8.738, 6.515], [3.752, 9.564, 5.859], [1.523, 3.654, 6.816], [4.164, 0.778, 12.005], [0.68, 1.448, 9.47], [4.437, 4.014, 10.357], [0.493, 5.216, 5.12], [7.123, 4.675, 12.332], [6.892, 3.44, 6.98], [3.799, 1.532, 17.257], [9.544, 8.254, 8.076], [1.056, 6.641, 5.745], [9.612, 8.803, 10.734], [0.706, 10.289, 9.306], [0.187, 2.002, 10.871], [3.296, 7.754, 7.724], [2.926, 1.389, 6.598], [8.011, 1.134, 6.859], [3.54, 0.672, 14.804], [3.569, 3.707, 11.698], [10.473, 7.84, 5.562], [5.292, 7.533, 5.827], [9.605, 1.288, 6.831], [10.063, 10.273, 6.45], [5.338, 0.436, 9.44], [0.107, 3.94, 6.112], [7.954, 8.522, 5.972], [10.096, 2.412, 5.723], [6.789, 6.226, 12.007], [2.271, 8.772, 14.243], [6.108, 8.939, 19.837], [2.142, 3.706, 21.733], [8.862, 0.205, 23.115], [2.107, 2.126, 18.35], [4.86, 7.21, 21.54], [3.615, 0.207, 23.124], [6.276, 1.956, 22.014], [3.6, 9.18, 19.457], [2.03, 8.828, 18.281], [3.037, 4.616, 14.676], [10.113, 3.709, 21.529], [1.162, 0.263, 18.066], [10.112, 0.208, 21.533], [4.911, 1.96, 23.491], [5.918, 7.136, 17.747], [4.861, 0.211, 21.537], [1.029, 5.457, 22.015], [6.068, 1.928, 19.832], [3.657, 6.405, 15.005], [3.532, 1.848, 19.727], [10.11, 7.208, 21.53], [2.141, 7.209, 21.734], [8.785, 8.96, 19.615], [10.159, 1.96, 23.489], [7.719, 8.958, 23.538], [7.719, 5.453, 23.544], [7.462, 8.95, 17.955], [6.276, 8.957, 22.017], [0.735, 5.469, 19.794], [0.707, 3.589, 17.875], [2.468, 1.957, 23.55], [9.78, 7.195, 19.409], [9.959, 0.189, 19.337], [8.783, -0.001, 17.644], [2.47, 8.958, 23.549], [8.845, 1.941, 19.432], [3.614, 7.207, 23.126], [7.391, 0.207, 21.723], [4.861, 3.714, 21.539], [2.141, 0.207, 21.736], [3.124, 6.9, 18.493], [1.028, 1.957, 22.018], [0.802, 2.026, 19.927], [4.832, 3.591, 19.438], [5.711, 5.491, 19.857], [10.16, 8.953, 23.489], [8.865, 7.203, 23.116], [9.808, 3.673, 19.394], [7.718, 1.954, 23.538], [4.851, 0.268, 19.386], [4.836, 7.349, 19.421], [1.027, 8.956, 22.018], [7.371, 5.382, 17.838], [7.391, 3.707, 21.724], [1.291, 5.467, 16.044], [6.063, 3.796, 17.914], [4.493, 3.209, 15.185], [7.388, 7.205, 21.731], [3.614, 3.707, 23.125], [10.16, 5.454, 23.486], [8.864, 3.704, 23.114], [0.658, 7.352, 17.854], [3.169, 4.093, 18.416], [4.911, 5.458, 23.501], [0.771, 8.931, 19.913], [2.468, 5.458, 23.545], [1.755, 5.515, 18.021], [8.498, 7.134, 17.824], [8.635, 5.342, 19.571], [4.913, 8.96, 23.495], [6.274, 5.455, 22.022], [7.041, 1.794, 15.431], [3.079, 9.236, 16.642], [5.757, 7.107, 15.462], [7.024, 5.361, 15.781], [3.755, 7.795, 12.757], [9.161, 3.284, 11.803], [1.157, 4.678, 13.738], [7.349, 1.888, 17.674], [8.772, 3.888, 17.372], [5.802, 6.904, 13.122], [6.773, -0.185, 14.634], [6.865, 3.711, 14.381], [2.075, 2.757, 15.707], [9.026, 3.36, 14.043], [7.86, 9.693, 12.518], [10.448, 3.692, 15.63], [7.258, 8.663, 15.934], [0.885, 7.188, 14.404], [6.03, -0.024, 17.779], [8.138, 7.095, 12.005]]}, "notes_on_the_results": {"known_limit": "Where our DFT code holds a lanthanide's 4f shell in the core, it uses pslibrary's PAW files with an added f projector. That projector was set by agreement with VASP, so a repeat in VASP isn't wholly independent. "}, "run_times": ["melt and quench of 2 cells with the learned potential PET-MAD, 64 runs (164 atoms): 2,102 to 5,793 s each on 4 vCPUs (AMD EPYC, Intel Xeon).", "r²SCAN relaxation in our DFT code, 128 runs (164 atoms): 162 to 1,256 s each on 16 vCPUs (AMD EPYC, Intel Xeon).", "HSE06 single point in our DFT code, 4 runs (164 atoms): 432 to 1,277 s each on 16 vCPUs (AMD EPYC, Intel Xeon)."]}